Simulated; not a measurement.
{"formula": "MgRh5Zn4", "space_group": "P4/mmm", "property": "orbital make-up of the electronic states", "method": {"name": "r²SCAN, with Löwdin's projections of the states", "program": "our DFT code", "known_error": "In our tests on 61 crystals, our DFT code and VASP agreed within 0.05 eV on a centre and 1 point on a share nine times in ten, but another choice of orbitals often changes a share by 10 to 60% of itself, and typically moves a centre by 0.1 eV, or by 0.3 for an early metal's d and 0.7 for a metal's p."}, "notes": ["Our DFT code projects the states on free atoms' orbitals, made orthogonal by Löwdin's method, and our own script averages over energy, so counts and shares are approximate.", "A shell's centre is the mean energy of the middle 80% of its filled states, over all its element's atoms, and its marks are the means around their 10% and 90% points. Its count includes its share of the bonds, so a formally empty shell has one too.", "In our tests against measurement (in arXiv:1505.05245 and arXiv:2007.11150), r²SCAN put the d states of Zn and Cd 1.6 to 3.2 eV too high.", "Energies are from the Fermi level, and states are counted down to −12 eV, or −17 for Zn 3d. A shell may have gaps between its marks, so its centre is a mean and needn't be a level. Weight in a distant band can pull a mark far out, and the centre too.", "Densities of states are of both spins, and are converged to about 5%, except beside narrow peaks and in dips. Those at the Fermi level are averaged over about 0.1 eV, so beside a steep edge they take in its tail.", "The rest of the states lies in shells that aren't named, such as most elements' outer s, or in no orbital, as between the atoms. Most metals' empty p shells aren't projected on, so their neighbours' counts and shares take in part of that weight."], "values": {"filled_shells": {"Rh 4d": {"electrons_per_atom": 8.7, "centre_eV": -1.86, "lower_mark_eV": -4.3, "upper_mark_eV": -0.4}, "Zn 3d": {"electrons_per_atom": 10.0, "centre_eV": -6.67, "lower_mark_eV": -7.0, "upper_mark_eV": -5.8}}, "states_at_the_fermi_level_per_eV_per_atom": 0.49, "mean_states_per_eV_per_atom_in_ranges_from_the_fermi_level": {"−1.5 to 0 eV": 1.39, "−0.3 to 0 eV": 0.92, "0 to 0.3 eV": 0.43, "0 to 1.5 eV": 0.25}, "shares_at_the_fermi_level_percent": {"Rh 4d": 73, "Zn 3d": 2, "the rest": 26}, "states_at_the_fermi_level_per_eV_per_atom_of_its_element": {"Rh 4d": 0.71, "Zn 3d": 0.023}}, "structure": {"cell": {"a": 3.009, "c": 15.001}, "sites": [["Mg", "1a", 0, 0, 0], ["Rh", "1d", 0.5, 0.5, 0.5], ["Rh", "2h", 0.5, 0.5, 0.1072], ["Rh", "2h", 0.5, 0.5, 0.3029], ["Zn", "2g", 0, 0, 0.2043], ["Zn", "2g", 0, 0, 0.4015]], "relaxed_in": "r²SCAN", "starting_structure": "a calculated one from the Alexandria database"}, "ground_state": {"method": "r²SCAN", "program": "our DFT code", "energy_above_hull_meV_per_atom": 5, "magnetic_order": "none"}, "notes_on_the_results": {"notes": ["Within 1.5 eV of the Fermi level the density of states, per eV and atom and averaged over about 0.1 eV, is highest (1.88) at −0.60 eV. It stays above half of that from −1.83 to −0.18 eV, which reaches beyond those 1.5 eV. Within 1.5 eV of the Fermi level it is lowest (0.13) at +1.30 eV."]}, "run_times": {"this_property": ["Our DFT code, r²SCAN single point with density of states (10 atoms, 432 k-points, 2,420-point k-mesh for the density of states): 21 s on 16 vCPUs (AMD EPYC)."]}}